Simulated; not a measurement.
{"formula": "C11H14N4O2", "space_group": "P1", "property": "orbital make-up of the electronic states", "method": {"name": "r²SCAN+rVV10, with Löwdin's projections of the states", "program": "our DFT code", "known_error": "In our tests on 61 crystals, our DFT code and VASP agreed within 0.05 eV on a centre and 1 point on a share nine times in ten, but another choice of orbitals often changes a share by 10 to 60% of itself, and typically moves a centre by 0.1 eV, or by 0.3 for an early metal's d and 0.7 for a metal's p."}, "notes": ["Our DFT code projects the states on free atoms' orbitals, made orthogonal by Löwdin's method, and our own script averages over energy, so counts and shares are approximate.", "A shell's centre is the mean energy of the middle 80% of its filled states, over all its element's atoms, and its marks are the means around their 10% and 90% points. Its count includes its share of the bonds, so a formally empty shell has one too.", "What a shell has below the lowest energy that is counted, as in the 2s bands of N, O and F, is left out, so its count can be short.", "Energies are from the valence-band top, and states are counted down to −12 eV. A shell may have gaps between its marks, so its centre is a mean and needn't be a level. Weight in a distant band can pull a mark far out, and the centre too.", "The shares of the highest filled and the lowest empty state are means over any states that are degenerate with them. Those within 0.3 eV can differ, since a flatter band nearby can outweigh that state.", "The rest of the states lies in shells that aren't named, such as most elements' outer s, or in no orbital, as between the atoms.", "The remaining notes are on the crystal's structure and ground state.", "In a crystal of molecules, the gap in r²SCAN+rVV10 was typically 35 to 45% narrower than by G₀W₀ in our tests."], "structure": {"cell": {"a": 7.628, "b": 8.381, "c": 9.072, "alpha": 92.11, "beta": 107.35, "gamma": 90.48}, "sites": [["C", "1a", 0, 0, 0], ["C", "1a", -0.0102, 0.3442, 0.3106], ["C", "1a", 0.0221, 0.3963, 0.8741], ["C", "1a", 0.0429, 0.4857, 0.3953], ["C", "1a", 0.0723, 0.9057, 0.1445], ["C", "1a", 0.0859, 0.0514, 0.376], ["C", "1a", 0.087, 0.2265, 0.4076], ["C", "1a", 0.1824, 0.7648, 0.1195], ["C", "1a", 0.3588, 0.9484, 0.8098], ["C", "1a", 0.4453, 0.4115, 0.2779], ["C", "1a", 0.5089, 0.7224, 0.8596], ["C", "1a", 0.5229, 0.8873, 0.8969], ["C", "1a", 0.5166, 0.3981, 0.0597], ["C", "1a", 0.5337, 0.4964, 0.1927], ["C", "1a", 0.5783, 0.4297, 0.923], ["C", "1a", 0.5789, 0.8367, 0.5003], ["C", "1a", 0.6064, 0.9205, 0.3807], ["C", "1a", 0.6496, 0.5994, 0.9195], ["C", "1a", 0.7313, 0.3408, 0.6552], ["C", "1a", 0.7958, 0.9151, 0.4026], ["C", "1a", 0.8159, 0.4103, 0.818], ["C", "1a", 0.8944, 0.9785, 0.2981], ["H", "1a", 0.0041, 0.6075, 0.3693], ["H", "1a", 0.0632, 0.277, 0.8485], ["H", "1a", 0.0737, 0.4218, 0.9984], ["H", "1a", 0.0852, 0.4805, 0.8153], ["H", "1a", 0.1169, 0.0495, 0.9698], ["H", "1a", 0.0947, 0.6834, 0.0312], ["H", "1a", 0.1532, -0.0069, 0.4835], ["H", "1a", 0.1241, 0.8248, 0.656], ["H", "1a", 0.2324, 0.5258, 0.6216], ["H", "1a", 0.2358, 0.7021, 0.2262], ["H", "1a", 0.2967, 0.8035, 0.0795], ["H", "1a", 0.3089, 0.1845, 0.2243], ["H", "1a", 0.3097, 0.0691, 0.7998], ["H", "1a", 0.4198, 0.4385, 0.3867], ["H", "1a", 0.4672, 0.3981, 0.817], ["H", "1a", 0.4568, 0.8088, 0.5318], ["H", "1a", 0.5048, -0.0232, 0.2901], ["H", "1a", 0.5819, 0.3469, 0.6215], ["H", "1a", 0.636, 0.9528, 0.9762], ["H", "1a", 0.5983, 0.6129, 0.2226], ["H", "1a", 0.7355, 0.639, 0.035], ["H", "1a", 0.7685, 0.2156, 0.6497], ["H", "1a", 0.7706, 0.7166, 0.6779], ["H", "1a", 0.782, 0.4048, 0.5729], ["H", "1a", 0.807, 0.0666, 0.2255], ["H", "1a", 0.8954, 0.3298, 0.1955], ["H", "1a", 0.9147, 0.0986, 0.017], ["H", "1a", 0.9202, 0.9219, 0.904], ["O", "1a", 0.1846, 0.0115, 0.2668], ["O", "1a", 0.738, 0.3392, 0.9243], ["O", "1a", 0.7683, 0.5789, 0.8224], ["O", "1a", 0.9306, 0.8502, 0.2031], ["N", "1a", 0.1629, 0.4481, 0.5317], ["N", "1a", 0.1928, 0.2908, 0.5423], ["N", "1a", 0.2573, 0.824, 0.7291], ["N", "1a", 0.3455, 0.6848, 0.7575], ["N", "1a", 0.3848, 0.2735, 0.1972], ["N", "1a", 0.4252, 0.2621, 0.0633], ["N", "1a", 0.745, 0.7879, 0.5846], ["N", "1a", 0.8805, 0.8339, 0.528]], "relaxed_in": "r²SCAN+rVV10", "starting_structure": "a measured one from the Crystallography Open Database"}, "values": {"filled_shells": {"C 2p": {"electrons_per_atom": 2.7, "centre_eV": -4.5, "lower_mark_eV": -8.8, "upper_mark_eV": -0.6}, "H 1s": {"electrons_per_atom": 0.6, "centre_eV": -5.3, "lower_mark_eV": -9.2, "upper_mark_eV": -2.7}, "O 2p": {"electrons_per_atom": 4.5, "centre_eV": -3.69, "lower_mark_eV": -8.7, "upper_mark_eV": -0.5}, "N 2p": {"electrons_per_atom": 3.4, "centre_eV": -4.31, "lower_mark_eV": -9.4, "upper_mark_eV": -0.5}}, "shares_within_0.3_eV_of_the_valence_band_top_percent": {"C 2p": 59, "N 2p": 29, "O 2p": 9, "H 1s": 1, "the rest": 1}, "shares_within_0.3_eV_of_the_conduction_band_bottom_percent": {"N 2p": 47, "C 2p": 41, "O 2p": 2, "H 1s": 1, "the rest": 9}, "shares_of_the_highest_filled_state_percent": {"C 2p": 62, "N 2p": 30, "O 2p": 6, "H 1s": 1, "the rest": 1}, "shares_of_the_lowest_empty_state_percent": {"N 2p": 47, "C 2p": 41, "O 2p": 2, "H 1s": 2, "the rest": 9}}, "ground_state": {"method": "r²SCAN+rVV10", "program": "our DFT code", "energy_above_hull_meV_per_atom": 237, "magnetic_order": "none"}, "run_times": {"this_property": ["Our DFT code, r²SCAN+rVV10 single point with density of states (62 atoms, 36 k-points, 392-point k-mesh for the density of states): 4.5 min on 16 vCPUs (AMD EPYC)."]}}